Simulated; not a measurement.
{"formula": "KMoO(PO4)Cl", "space_group": "P4/nmm", "property": "lattice thermal conductivity", "of": {"temperature_K": 300}, "method": {"name": "harmonic phonons by finite displacements in r²SCAN+U", "program": "Our DFT code for the forces and phonopy 4.13 for the interpolation, with our own scripts for the force constants and sums", "known_error": "In our tests of r²SCAN, 11 of 136 crystals with a measured structure had an imaginary mode, and in 7 crystals whose lowest mode was at 20i to 73i cm⁻¹, VASP's lay within 9 cm⁻¹ of it."}, "notes": ["Its magnetic state has less symmetry than its space group, as has any distortion that comes with it, which can split modes, and where it makes two kinds of one named point, the softer is listed.", "The remaining notes are on the crystal's structure and ground state.", "The gap in r²SCAN+U may be too narrow, but a U on Mo or W can also open a gap in a crystal that is really a metal.", "r²SCAN+U can choose the wrong magnetic order, or give one to a crystal that really has none.", "A U can give moments to a compound with one d electron that really has none, as it does the metal SrVO₃, and VO₂, whose ions really pair."], "caution": "Some of these results are doubtful; see the notes after them.", "values": {"conductivity_W_per_m_K": null}, "structure": {"origin_choice": 2, "cell": {"a": 6.464, "c": 7.342}, "sites": [["K", "2a", 0.75, 0.25, 0], ["Mo", "2c", 0.25, 0.25, 0.4073], ["P", "2b", 0.75, 0.25, 0.5], ["O", "2c", 0.25, 0.25, 0.6332], ["O", "8i", 0.25, 0.5625, 0.3716], ["Cl", "2c", 0.25, 0.25, 0.0518]], "relaxed_in": "r²SCAN+U (U = 2.7 eV on Mo)", "starting_structure": "a calculated one from the Materials Project"}, "ground_state": {"method": "r²SCAN+U", "program": "our DFT code", "energy_above_hull_meV_per_atom": 0, "magnetic_order": "antiferromagnetic"}, "notes_on_the_results": {"notes": ["No conductivity was calculated, since the Boltzmann equation needs every phonon to be real.", "There are imaginary modes at 2 of the 6 wavevectors that were calculated. The lowest calculated mode is 29i cm⁻¹ at Γ. It has 100% of its kinetic energy on O, and moves the atoms mostly perpendicular to c. O moves furthest. So the crystal would distort at 0 K, unless zero-point motion prevents it. Heat can make such a structure stable, which harmonic phonons can't show."]}, "run_times": {"this_property": ["Our DFT code, r²SCAN+U single point, 69 runs (spin-polarised): from 35 s (36 atoms, 64 k-points) to 3.3 min (72 atoms, 32 k-points) on 16 vCPUs (AMD EPYC), summing to 2.4 h.", "Our DFT code, PBEsol+U single point, 3 runs (36 atoms, spin-polarised): from 15 s (16 k-points) to 38 s (75 k-points) on 4 vCPUs, summing to 72 s.", "Our DFT code, PBEsol+U search for the lowest filling of the orbitals (36 atoms, 9 k-points, spin-polarised, light settings): 12 s on 16 vCPUs (AMD EPYC).", "Our DFT code, PBEsol+U relaxation (36 atoms, 16 k-points, spin-polarised, 5 steps): 32 s on 4 vCPUs (AMD EPYC 9R45).", "Our DFT code, PBEsol+U single point with band energies, 3 runs (36 atoms, 75 k-points, spin-polarised): from 40 s (bands at 11 k-points) to 87 s (bands at 55 k-points) on 4 vCPUs (Intel Xeon 6975P-C), summing to 3.0 min.", "Our DFT code, PBEsol+U DFPT permittivity and Born charges with their ground state (36 atoms, 3×3×3 k-mesh, 4×4×4 k-mesh for the field's response in a reduced basis, spin-polarised): 4.6 min on 16 vCPUs (AMD EPYC).", "phonopy, phonon spectrum and thermal properties from given force constants (18 atoms): 3 s on 4 vCPUs (AMD EPYC).", "phonopy, phonon density of states from given force constants (18 atoms): 2 s on 4 vCPUs (AMD EPYC).", "Together these used 40 vCPU-hours."]}}